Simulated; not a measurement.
{"material": "Au₃In on c-BN(001)", "family": "contacts to nitride semiconductors", "design": {"semiconductor": "c-BN", "face": "(001)", "contact": "Au3In"}, "name": "Au₃In on c-BN(001)", "semiconductor": "c-BN", "semiconductor_face": "(001)", "contact": "Au3In", "contact_structure": "relaxed from COD 1510500", "contact_space_group": "Pmmn", "spin": "none, so any magnetic order is left out", "terminating_element": null, "segregated_element": null, "method": "Periodic cells of alternating semiconductor and contact, each with two interfaces and its own orientation of the contact, which takes the strain. The learned potential PET-MAD chose each cell's endings and arrangement. Our DFT code then relaxed all but the semiconductor's middle in r²SCAN (PAW, 480 eV). A barrier joins r²SCAN's Fermi level to the bulk's HSE06 band edges through the electrostatic potential in that middle, with spin–orbit coupling in the valence edge. It and the interface energy are means of the cell's two interfaces. The interface energy is against the bulk semiconductor and the strained contact, whose strain energy is the learned potential's, at the chemical potentials given, which are in the middle of any range that is left free, and against the pure element for any added atoms. That with no reservoir has each cell at the potentials that favour it least, of those that the two crystals allow. A relaxation has settled once its forces are under 0.12 eV/Å and the next step promises under 0.03 eV, or once they are under 0.35 eV/Å and two steps have gained under 0.03 eV.", "check_against_measurements": {"summary": "This method failed its comparison with measurements on such contacts. Against published electron barriers of 13 contacts on GaN and AlN, it was 1.16 eV off (root mean square), though studies of n-type and p-type layers differ by more than that among themselves. Within one study, the difference between two contacts was 1.00 eV off, which is worse than the 0.42 eV of predicting none. AlGaN₂, BN, most compounds and interface energies are unchecked. That comparison came before the search was made to favour stoichiometric faces, and a rerun of most of its cases was still worse than predicting none. The calculated gaps of GaN and AlN are 3.15 and 5.61 eV, against a measured 3.43 (Liu et al., MRS Proceedings) and 6.02 (Physical Review B 82, 075208, 2010). So these values are this method's, and aren't known to be a real contact's.", "properties": {}}, "notes": ["with one cell, the barrier is that of the arrangement found, and another search could give a different one", "every interface is clean and at 0 K; the search lets the outer 3 to 4 Å of each crystal mix, which for a reactive metal can take up most or all of the contact, as that may be only 11 Å thick", "the search is short and can miss the lowest arrangement, and the barriers have no image lowering or band bending", "the k-mesh is shifted to leave out the zone's centre, so states at a band's very edge aren't sampled; a negative barrier means that the Fermi level lies in the band, and its size is rough", "VASP supplied the band edges' small steps from the k-mesh to the true extrema, and the spin–orbit shift", "in choosing the cells, any more or less N than a stoichiometric face has was priced at whichever end of the semiconductor's range of chemical potentials favours it least"], "electron_barrier_eV": 3.04, "hole_barrier_eV": 2.75, "hse06_band_gap_eV": 5.78, "interface_energy_J_per_m2": 4.87, "interface_energy_with_no_reservoir_J_per_m2": 4.99, "values_are": "means over the cells", "cells_without_a_result": 0, "barrier_standard_error_eV": 1.26, "barrier_standard_error_is": "from the difference between a cell's two interfaces", "chemical_potentials_against_the_elements_eV": {"B": -1.32, "N": -1.32, "Au": -0.1, "In": -0.29}, "cells": [{"contact_face": "(110)", "contact_strains_percent": [0.0, -0.9], "area_angstrom2": 39.2, "formula": "Au21B51In9N51", "electron_barrier_eV": 3.04, "hole_barrier_eV": 2.75, "interface_energy_J_per_m2": 4.87, "rough_electron_barriers_at_the_semiconductors_upper_and_lower_faces_from_the_field_in_its_middle_eV": [1.78, 4.29], "k_mesh": [6, 4, 1], "largest_force_eV_per_angstrom": 0.308, "relaxation_settled": true, "thickest_mixed_layer_angstrom": 0.0, "contact_atoms": 30, "contact_atoms_over_3.6_angstrom_from_the_semiconductors": 22, "structure_from_the_learned_potential": {"lattice_angstrom": [[5.11, 0.0, 0.0], [0.0, 7.665, 0.0], [-1.299, -0.075, 31.556]], "species": ["Au", "Au", "Au", "In", "Au", "Au", "Au", "In", "In", "B", "B", "B", "N", "N", "N", "N", "N", "N", "B", "B", "B", "B", "B", "B", "N", "N", "N", "N", "N", "N", "B", "B", "B", "B", "B", "B", "N", "N", "N", "N", "N", "N", "B", "B", "B", "B", "B", "B", "N", "N", "N", "N", "N", "N", "B", "B", "B", "B", "B", "B", "N", "N", "N", "N", "N", "N", "B", "B", "B", "B", "B", "B", "N", "N", "N", "N", "N", "N", "B", "B", "B", "B", "B", "B", "N", "N", "N", "N", "N", "N", "B", "B", "B", "B", "B", "B", "N", "N", "N", "N", "N", "N", "B", "B", "B", "B", "B", "B", "N", "N", "N", "Au", "In", "In", "Au", "Au", "Au", "Au", "Au", "Au", "In", "In", "Au", "Au", "Au", "Au", "Au", "Au", "In", "In", "Au", "Au"], "cartesian_positions_angstrom": [[0.236, 5.776, -11.917], [3.461, 1.932, -11.795], [-0.054, 0.31, -10.145], [1.242, 2.822, -10.2], [2.533, 6.778, -10.314], [0.078, 5.228, -9.21], [3.744, 2.503, -9.026], [2.659, 5.08, -8.127], [1.31, 0.088, -7.78], [0.011, 5.103, -7.081], [4.753, 2.546, -7.001], [2.892, 2.535, -6.954], [0.015, 3.832, -6.342], [0.019, 6.304, -6.329], [2.519, 6.401, -6.34], [0.032, 1.356, -6.296], [2.525, 1.325, -6.283], [2.556, 3.77, -6.273], [3.791, 6.415, -5.53], [3.835, 1.217, -5.444], [1.308, 6.36, -5.454], [1.308, 3.828, -5.397], [1.279, 1.314, -5.396], [3.798, 3.853, -5.356], [3.831, 7.647, -4.536], [3.824, 5.123, -4.518], [1.272, 7.668, -4.521], [3.839, 2.547, -4.497], [1.282, 5.1, -4.506], [1.276, 2.566, -4.48], [2.55, -0.006, -3.623], [2.56, 2.555, -3.599], [2.553, 5.117, -3.608], [5.109, -0.012, -3.623], [5.111, 2.554, -3.598], [5.11, 5.122, -3.614], [2.555, 1.278, -2.71], [2.555, 3.832, -2.71], [2.555, 6.387, -2.71], [5.11, 1.278, -2.71], [5.11, 3.832, -2.71], [5.11, 6.387, -2.71], [3.832, 6.387, -1.807], [3.832, 1.278, -1.807], [3.832, 3.832, -1.807], [1.278, 6.387, -1.807], [1.278, 1.278, -1.807], [1.278, 3.832, -1.807], [3.832, 7.665, -0.903], [3.832, 2.555, -0.903], [3.832, 5.11, -0.903], [1.278, 7.665, -0.903], [1.278, 2.555, -0.903], [1.278, 5.11, -0.903], [0.0, 5.11, 0.0], [0.0, 0.0, 0.0], [0.0, 2.555, 0.0], [2.555, 5.11, 0.0], [2.555, 0.0, 0.0], [2.555, 2.555, 0.0], [0.0, 6.387, 0.903], [0.0, 1.278, 0.903], [0.0, 3.832, 0.903], [2.555, 6.387, 0.903], [2.555, 1.278, 0.903], [2.555, 3.832, 0.903], [1.278, 3.832, 1.807], [1.278, 6.387, 1.807], [1.278, 1.278, 1.807], [3.832, 3.832, 1.807], [3.832, 6.387, 1.807], [3.832, 1.278, 1.807], [1.278, 5.11, 2.71], [1.278, 7.665, 2.71], [1.278, 2.555, 2.71], [3.832, 5.11, 2.71], [3.832, 7.665, 2.71], [3.832, 2.555, 2.71], [2.556, 2.56, 3.598], [2.555, 5.111, 3.601], [2.555, 0.002, 3.587], [0.001, 2.556, 3.594], [0.0, 5.112, 3.599], [0.002, -0.006, 3.596], [0.0, 1.275, 4.511], [2.555, 1.282, 4.504], [2.551, 6.389, 4.509], [-0.001, 3.836, 4.519], [5.11, 6.383, 4.519], [2.555, 3.832, 4.524], [1.279, 1.265, 5.376], [3.833, 1.268, 5.378], [1.288, 6.412, 5.394], [3.817, 6.418, 5.385], [3.84, 3.817, 5.4], [1.27, 3.817, 5.403], [1.287, 7.658, 6.312], [3.829, 7.655, 6.308], [3.841, 2.571, 6.332], [1.278, 2.565, 6.336], [3.824, 5.112, 6.339], [1.277, 5.103, 6.36], [2.56, 0.275, 7.06], [0.006, 2.266, 7.1], [5.096, 5.412, 7.123], [2.553, 4.903, 7.139], [2.554, 2.433, 7.272], [5.119, 0.02, 7.362], [2.541, 1.216, 8.099], [5.079, 6.394, 8.106], [0.023, 1.311, 8.11], [2.697, 4.028, 8.979], [3.852, 1.369, 9.888], [0.908, 5.946, 9.963], [4.451, 4.004, 11.129], [3.304, 6.726, 11.334], [0.658, 0.31, 11.756], [1.938, 2.822, 11.401], [1.307, 5.363, 12.852], [4.995, 2.403, 13.397], [3.858, 4.992, 13.95], [2.514, 1.101, 13.802], [1.48, 3.901, 15.25], [4.986, 7.55, 14.777], [2.365, 6.669, 15.763], [3.929, 2.702, 15.982], [1.376, 1.554, 16.812], [4.773, 5.504, 16.805], [4.0, 8.12, 17.922], [2.204, 4.225, 18.055], [1.478, 6.924, 18.523], [4.785, 3.123, 18.671]]}, "structure_relaxed_in_r2scan": {"lattice_angstrom": [[5.11, 0.0, 0.0], [0.0, 7.665, 0.0], [-1.41, -0.267, 31.394]], "species": ["Au", "Au", "Au", "In", "Au", "Au", "Au", "In", "In", "B", "B", "B", "N", "N", "N", "N", "N", "N", "B", "B", "B", "B", "B", "B", "N", "N", "N", "N", "N", "N", "B", "B", "B", "B", "B", "B", "N", "N", "N", "N", "N", "N", "B", "B", "B", "B", "B", "B", "N", "N", "N", "N", "N", "N", "B", "B", "B", "B", "B", "B", "N", "N", "N", "N", "N", "N", "B", "B", "B", "B", "B", "B", "N", "N", "N", "N", "N", "N", "B", "B", "B", "B", "B", "B", "N", "N", "N", "N", "N", "N", "B", "B", "B", "B", "B", "B", "N", "N", "N", "N", "N", "N", "B", "B", "B", "B", "B", "B", "N", "N", "N", "Au", "In", "In", "Au", "Au", "Au", "Au", "Au", "Au", "In", "In", "Au", "Au", "Au", "Au", "Au", "Au", "In", "In", "Au", "Au"], "cartesian_positions_angstrom": [[0.328, 5.852, -11.944], [3.453, 1.997, -11.702], [0.0, 0.349, -10.193], [1.274, 2.838, -10.032], [2.564, 6.919, -10.215], [0.127, 5.286, -9.238], [3.781, 2.431, -8.901], [2.709, 5.11, -8.129], [1.277, 0.072, -7.763], [0.022, 5.114, -7.12], [4.885, 2.547, -7.044], [2.782, 2.536, -6.986], [0.04, 3.835, -6.358], [0.016, 6.31, -6.344], [2.516, 6.399, -6.353], [0.03, 1.362, -6.296], [2.512, 1.332, -6.297], [2.572, 3.771, -6.293], [3.789, 6.424, -5.534], [3.828, 1.224, -5.45], [1.305, 6.356, -5.463], [1.323, 3.826, -5.395], [1.277, 1.316, -5.384], [3.812, 3.848, -5.37], [3.837, 7.656, -4.539], [3.833, 5.122, -4.531], [1.276, 7.668, -4.524], [3.846, 2.552, -4.499], [1.288, 5.097, -4.512], [1.28, 2.567, -4.481], [2.552, -0.004, -3.635], [2.563, 2.558, -3.603], [2.56, 5.111, -3.624], [5.117, -0.006, -3.635], [5.115, 2.557, -3.602], [5.116, 5.112, -3.628], [2.555, 1.278, -2.71], [2.555, 3.832, -2.71], [2.555, 6.387, -2.71], [5.11, 1.278, -2.71], [5.11, 3.832, -2.71], [5.11, 6.387, -2.71], [3.832, 6.387, -1.807], [3.832, 1.278, -1.807], [3.832, 3.832, -1.807], [1.278, 6.387, -1.807], [1.278, 1.278, -1.807], [1.278, 3.832, -1.807], [3.832, 7.665, -0.903], [3.832, 2.555, -0.903], [3.832, 5.11, -0.903], [1.278, 7.665, -0.903], [1.278, 2.555, -0.903], [1.278, 5.11, -0.903], [0.0, 5.11, 0.0], [0.0, 0.0, 0.0], [0.0, 2.555, 0.0], [2.555, 5.11, 0.0], [2.555, 0.0, 0.0], [2.555, 2.555, 0.0], [0.0, 6.387, 0.903], [0.0, 1.278, 0.903], [0.0, 3.832, 0.903], [2.555, 6.387, 0.903], [2.555, 1.278, 0.903], [2.555, 3.832, 0.903], [1.278, 3.832, 1.807], [1.278, 6.387, 1.807], [1.278, 1.278, 1.807], [3.832, 3.832, 1.807], [3.832, 6.387, 1.807], [3.832, 1.278, 1.807], [1.278, 5.11, 2.71], [1.278, 7.665, 2.71], [1.278, 2.555, 2.71], [3.832, 5.11, 2.71], [3.832, 7.665, 2.71], [3.832, 2.555, 2.71], [2.556, 2.563, 3.603], [2.553, 5.114, 3.607], [2.555, 0.01, 3.6], [-0.001, 2.565, 3.6], [0.002, 5.115, 3.607], [-0.0, -0.001, 3.603], [0.002, 1.283, 4.505], [2.556, 1.294, 4.516], [2.551, 6.391, 4.511], [-0.002, 3.84, 4.52], [5.106, 6.389, 4.524], [2.554, 3.836, 4.524], [1.275, 1.273, 5.401], [3.839, 1.273, 5.402], [1.289, 6.413, 5.411], [3.813, 6.413, 5.411], [3.841, 3.829, 5.421], [1.265, 3.828, 5.42], [1.294, 7.664, 6.307], [3.826, 7.658, 6.312], [3.845, 2.582, 6.341], [1.275, 2.573, 6.334], [3.825, 5.11, 6.346], [1.28, 5.099, 6.36], [2.559, 0.255, 7.083], [0.007, 2.269, 7.106], [5.1, 5.406, 7.13], [2.555, 4.939, 7.188], [2.551, 2.48, 7.297], [5.122, 0.006, 7.374], [2.549, 1.228, 8.082], [5.08, 6.383, 8.107], [0.032, 1.306, 8.101], [2.679, 4.064, 9.012], [3.853, 1.363, 9.903], [0.898, 5.963, 9.983], [4.477, 3.938, 11.097], [3.339, 6.71, 11.282], [0.692, 0.308, 11.786], [1.963, 2.806, 11.433], [1.32, 5.308, 12.791], [5.017, 2.417, 13.441], [3.86, 5.013, 13.85], [2.525, 1.182, 13.863], [1.523, 3.946, 15.235], [4.965, 7.502, 14.622], [2.315, 6.687, 15.698], [3.964, 2.797, 16.014], [1.371, 1.535, 16.707], [4.723, 5.526, 16.665], [3.968, 8.055, 17.822], [2.08, 4.12, 18.054], [1.415, 6.832, 18.45], [4.681, 2.96, 18.726]]}}], "notes_on_the_results": {"notes": ["the search could add or remove atoms at the chemical potentials given, as if from a reservoir, and the interface energy includes what that gained; had the two crystals been their only source, with pure elements left over, the same cells would give 4.99 J/m², or less if those elements reacted in turn"]}, "run_times": ["structure search with the learned potential PET-MAD (132 atoms): 1,097 s on 16 vCPUs (AMD EPYC).", "r²SCAN relaxation in our DFT code (132 atoms): 360 s on 16 vCPUs (Intel Xeon).", "r²SCAN single point in our DFT code (132 atoms): 382 s on 16 vCPUs (AMD EPYC)."]}